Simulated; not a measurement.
{"formula": "KMoH2Br8", "space_group": "P-1", "property": "magnetic ground state among collinear orders", "method": {"name": "r²SCAN+U+rVV10 (U = 2.7 eV on Mo)", "program": "dft", "known_error": "On oxides and halides with a U in our tests, it told rightly whether a magnet has a net moment or is an antiferromagnet in 158 of 184, missed measured ordered moments by 0.3 μB on average, and gave an order to 10 of 11 that really have none. Its competing phases and elements may have used any of our builds. Put on one zero, their energies agreed within 0.13 meV per atom in nine of ten, but about one magnetic run in fifty ended in another state."}, "notes": ["The moments are spins alone, and a site's is that within a sphere whose radius is about 0.4 of its atom's shortest bond. That holds only a third to three quarters of a 4d or 5d ion's spin.", "A label such as Br2 counts that element's sites, in the structure's order."], "caution": "Some of these results are doubtful; see the notes after them.", "structure": {"cell": {"a": 6.549, "b": 6.623, "c": 8.532, "alpha": 71.86, "beta": 80.57, "gamma": 80.98}, "sites": [["K", "1a", 0, 0, 0], ["Mo", "1g", 0, 0.5, 0.5], ["H", "2i", 0.4629, 0.272, 0.2228], ["Br", "2i", 0.0457, 0.5206, 0.7824], ["Br", "2i", 0.1515, 0.8472, 0.3709], ["Br", "2i", 0.3575, 0.2992, 0.4833], ["Br", "2i", 0.5079, 0.209, 0.0707]], "relaxed_in": "r²SCAN+U+rVV10 (U = 2.7 eV on Mo)", "starting_structure": "a calculated one from the Alexandria database"}, "values": {"magnetic_order": "ferromagnetic", "kind_of_order_is_decided_in_this_method": false, "net_moment_μB_per_formula_unit": 1.0, "magnetisation_T": 0.034, "site_moments_μB": {"Mo": 1.11, "Br2": -0.07, "Br3": -0.06}, "list_of_orders": [{"order": "spins opposed in none of the Mo–Mo pairs at 6.55 Å, none at 6.62 Å and all at 8.53 Å", "energy_meV_per_magnetic_atom": 0.0}, {"order": "parallel spins", "energy_meV_per_magnetic_atom": 0}, {"order": "spins opposed in all of the Mo–Mo pairs at 6.55 Å, none at 6.62 Å and all at 8.53 Å", "energy_meV_per_magnetic_atom": 3.3}, {"order": "spins opposed in all of the Mo–Mo pairs at 6.55 Å, none at 6.62 Å and none at 8.53 Å", "energy_meV_per_magnetic_atom": 3.6}]}, "ground_state": {"method": "r²SCAN+U+rVV10", "program": "dft", "energy_above_hull_meV_per_atom": 97}, "notes_on_the_results": {"notes": ["By their coarse meshes of k-points, the list's energies can be several meV off.", "The crystal's strongest bonds, judged by their lengths, formed chains before its relaxation, and now form a three-dimensional network.", "The magnetic order is undecided, since the lowest states are too close to rank with confidence. One of them has opposed spins and no net moment, and the values are for another.", "This is the lowest state found from 14 collinear starts. The list's distances and energies, per Mo, are from rougher runs with fewer k-points, on the structure relaxed from parallel spins. With the full k-points, and relaxed only where that promised a gain, the best other state lies within 0.1 meV per Mo of it. In the rougher runs, an opposed order at +3.3 meV per Mo has a gap in r²SCAN+U+rVV10 that is 0.27 eV wider than parallel spins'. The list leaves out further states, from +4.6 up.", "The electrons with a U may settle in several states, and this is the lowest that a search found in this cell.", "The gap in r²SCAN+U+rVV10 may be too narrow, but a U on Mo or W can also open a gap in a crystal that is really a metal."]}}